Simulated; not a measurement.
{"fragment": "BH2OC(CH3)(CHC(CH3)(O))", "formula": "BC5H9O2", "face": "Mo(110)", "about": "Part of a network of reactions for the thermal atomic layer deposition of Mo on itself. The slab was cut from the crystal at rev-vdW-DF2's lattice (a = 3.149 Å), and is 6.7 Å thick, with its lowest 50% of atoms held. In rev-vdW-DF2's tests of this slab with Cl, CO and an adatom, a finer k-mesh than the energies' moved an energy of adsorption by up to 0.03 eV (1.5%), a wider cell (where the site was the same) by 0.02 eV (0.8%), and more held layers by 0.02 eV (0.9%), where the percentages are of those energies' mean size. ", "method": "Plane-wave PAW DFT. rev-vdW-DF2 made the structures and vibrations, from starts that learned potentials proposed, and r²SCAN+rVV10, optB88-vdW and RPBE are single points on those structures. optB88-vdW is close kin to rev-vdW-DF2, so their agreement shows little, and RPBE has no dispersion, so it binds large fragments too weakly. A star marks what is adsorbed. Each fragment is alone in its cell on a clean face, where a film that grows is crowded and rough. Energies are electronic, with no zero-point energy unless they say so. The slab is Mo64, with its lowest 32 atoms held, in a cell of 1.12 nm² by 25 Å, with a dipole correction. Its k-mesh is 2×2 shifted for structures and 3×3 for energies, which are extrapolated from a Gaussian smearing of 0.2 eV. Each energy had a search for lower electronic states. rev-vdW-DF2's also tested for a magnet, and the other methods have spin only where it found one. Free molecules and solids were relaxed in rev-vdW-DF2 too, in cells and meshes of their own, and each method has one cutoff for them and the slab. Atoms count as bonded within 1.22 times the sum of their covalent radii plus 0.1 Å, and hollows of different stacking aren't told apart. Wavenumbers are with the slab held still, so by the reduced mass the stretch of a bond to one of its atoms is too low, by up to about half where that atom is much the lighter.", "search": "The learned potential PET-MAD relaxed 112 starts, which were made by docking it at random sites. It then tried 96 changes to the lowest. Another learned potential relaxed 144 more starts. DFT relaxed 5 of the proposed structures.", "known_errors": ["Against 9 binding energies of H, O and small molecules on Ru, Rh and Ir, derived from measurements, the mean absolute error was 0.33 eV (29% of the mean size) in rev-vdW-DF2, 0.49 (43%) in r²SCAN+rVV10, 0.33 (29%) in optB88-vdW and 0.29 (25%) in RPBE. In rev-vdW-DF2, all of them were too strong. RPBE's error is mostly that of NH₃ and two alkanes, which it binds too weakly or not at all. In rev-vdW-DF2, 7 differences between them of over 0.2 eV (0.61 on average) were 25% off, and 100% had the right sign. So rev-vdW-DF2 missed our pass mark (0.2 eV and 25%, with differences under 50% off and 85% right in sign). Trends between faces are barely tested. No measured case had a halogen, a precursor or a large ligand, or was on Mo or a compound.", "A random 75 early fragments were searched again, about three times as hard and from another seed. In rev-vdW-DF2 that found a state over 0.1 eV lower (3% of a mean formation energy) in 6 of them, by at most 0.8 eV. The larger ones among them had had about 50 to 65 starts on PET-MAD, where later ones have 112."], "first_starts_that_became_something_else_on_PET-MAD": {"BHOC(CH3)(CHC(CH3)(O))* + H*": 3, "CH3CCHC(CH3)O* + BHO* + H*": 1, "cyclo[BHC(CH3)(CHC(CH3)(O))O]* + H*": 1}, "adsorption_energy_eV": {"reaction": "BH2OC(CH3)(CHC(CH3)(O))(g) → BH2OC(CH3)(CHC(CH3)(O))*", "rev-vdW-DF2": -3.42, "r²SCAN+rVV10": -3.85, "optB88-vdW": -3.21, "RPBE": -1.35, "range": "2.50 eV, 85% of their mean size (0.64 eV without RPBE)", "signs": "agree"}, "formation_energy_eV": {"reaction": "BH3(g) + 2 H2O(g) + 5 CH4(g) → BH2OC(CH3)(CHC(CH3)(O))* + 9 H2(g)", "rev-vdW-DF2": 0.14, "r²SCAN+rVV10": 0.4, "optB88-vdW": 0.26, "RPBE": 3.29, "range": "3.15 eV, 308% of their mean size (0.26 eV without RPBE)", "signs": "agree"}, "desorption": {"about": "Whole, by detailed balance with an ideal gas, assuming that every collision sticks with no barrier, on 15 sites a nm². It may react sooner. The adsorbate's atoms vibrate harmonically on a rigid slab, with imaginary modes and those under 50 cm⁻¹ raised to that, which understates the entropy of what is loosely bound.", "°C": [200, 300, 400], "rev-vdW-DF2_zero_point_change_on_adsorbing_eV": -0.14, "free_energy_of_adsorption_at_10_Pa_eV": {"rev-vdW-DF2": [-1.99, -1.66, -1.34], "r²SCAN+rVV10": [-2.43, -2.1, -1.78], "optB88-vdW": [-1.79, -1.46, -1.14], "RPBE": [0.07, 0.4, 0.72]}, "log10_rate_constant_per_s": {"rev-vdW-DF2": [-17.3, -10.8, -6.3], "r²SCAN+rVV10": [-22.0, -14.6, -9.5], "optB88-vdW": [-15.1, -9.0, -4.7], "RPBE": [4.7, 7.4, 9.2], "range": [26.7, 22.0, 18.7], "range_without_RPBE": [6.9, 5.6, 4.8]}}, "in_rev-vdW-DF2": {"bonded": "B to 3 Mo; H to 1 Mo (×3); O to 1 Mo (×2); C to 2 Mo (×2); C to 1 Mo", "bonds_to_the_slab_Å": {"B1–Mo(s)": [2.32, 2.33, 2.4], "H2–Mo(s)": [1.99], "H3–Mo(s)": [1.97], "O4–Mo(s)": [2.22], "C5–Mo(s)": [2.42, 2.6], "C10–Mo(s)": [2.23], "C12–Mo(s)": [2.48, 2.61], "H16–Mo(s)": [2.15], "O17–Mo(s)": [1.99]}, "own_bonds_Å": {"B1–H2": 1.28, "B1–H3": 1.28, "B1–O4": 1.47, "O4–C5": 1.43, "C5–C6": 1.52, "C5–C10": 1.46, "C10–C12": 1.44, "C12–C13": 1.51, "C12–O17": 1.36}, "bader_charge_e": -1.65, "bader_charges_e": {"B1": 1.15, "O4": -1.24, "C5": 0.22, "C6": 0.0, "C10": -0.18, "C12": 0.41, "C13": -0.03, "O17": -1.06}, "work_function_eV": {"clean": 4.84, "with_it": 4.07}, "d_band_centre_of_the_bonded_atoms_when_clean_eV": -0.21, "largest_move_of_a_slab_atom_Å": 0.19, "wavenumbers_cm-1": "90 137 149 183 201 208 243 248 291 318 323 350 414 419 444 497 522 558 588 691 700 771 842 871 925 938 961 988 1009 1064 1111 1137 1210 1241 1254 1319 1328 1366 1371 1389 1459 1480 1940 1987 2504 2719 2927 2936 3028 3037 3075", "poses_and_their_eV_above_it_on_the_structures_mesh": [["B to 3 Mo; H to 1 Mo (×3); O to 1 Mo (×2); C to 2 Mo (×2); C to 1 Mo", 0.0], ["B to 3 Mo; H to 1 Mo (×2); O to 1 Mo; C to 1 Mo (×2); C to 3 Mo; O to 2 Mo", 0.18], ["B to 3 Mo; H to 1 Mo (×2); O to 1 Mo; C to 1 Mo; C to 2 Mo (×2); O to 3 Mo", 0.2], ["B to 3 Mo; H to 1 Mo (×3); O to 1 Mo; C to 1 Mo (×2); C to 2 Mo (×2); O to 2 Mo", 0.29], ["B to 3 Mo; H to 1 Mo (×2); O to 1 Mo; C to 1 Mo (×2); C to 2 Mo; O to 3 Mo", 0.34]], "structure_Å": "B1 0.00 0.00 1.68; H2 -1.06 -0.64 1.99; H3 1.05 -0.66 1.97; O4 0.18 1.34 2.25; C5 -0.84 2.33 2.09; C6 -0.40 3.62 2.74; H7 0.70 3.67 2.79; H8 -0.82 3.71 3.75; H9 -0.78 4.55 2.23; C10 -2.20 1.83 2.30; H11 -2.31 0.86 2.79; C12 -3.37 2.65 2.17; C13 -4.66 2.10 2.74; H14 -4.58 1.05 3.02; H15 -4.95 2.71 3.61; H16 -5.57 2.23 2.07; O17 -3.28 4.01 2.14; Mo(s) -1.44 -0.84 0.05; Mo(s) 1.39 -0.89 0.04; Mo(s) 0.37 1.74 0.07; Mo(s) -2.40 1.74 0.08; Mo(s) -3.28 4.33 0.18; Mo(s) -5.09 1.73 0.04"}, "run_times": ["a search for a fragment's poses with the learned potential PET-MAD (81 atoms): 407 s on 16 vCPUs (AMD EPYC).", "relaxations with a learned potential, and not DFT (81 atoms): 23 s on one shared H100.", "rev-vdW-DF2 relaxation of a slab, 6 runs (64 to 81 atoms): 29 to 410 s each on 16 vCPUs (AMD EPYC, Intel Xeon).", "rev-vdW-DF2 single point on a slab, with a search for lower electronic states, 3 runs (64 to 81 atoms): 20 to 948 s each on 16 vCPUs (AMD EPYC, Intel Xeon).", "r²SCAN+rVV10 single point on a slab, with a search for lower electronic states, 2 runs (64 to 81 atoms): 166 to 211 s each on 16 vCPUs (AMD EPYC).", "optB88-vdW single point on a slab, with a search for lower electronic states, 2 runs (64 to 81 atoms): 41 to 196 s each on 16 vCPUs (AMD EPYC, Intel Xeon).", "RPBE single point on a slab, with a search for lower electronic states, 2 runs (64 to 81 atoms): 42 to 45 s each on 16 vCPUs (AMD EPYC).", "rev-vdW-DF2 force constants of an adsorbate by finite differences in the DFT code, 3 runs (81 atoms): 404 to 1,118 s each on 16 vCPUs (AMD EPYC, Intel Xeon)."]}